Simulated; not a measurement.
{"title": "On β-ZrF₄(100) with one added ZrF₄ unit, one Zr atom takes 1 tfac in exchange for the surface's halide", "sort": "ligand exchange", "process": "A model of a step in thermal atomic layer etching. Materials and reagents are varied systematically, so this pair needn't be a known or workable etch.", "surface": "β-ZrF₄(100) with one added ZrF₄ unit. The reacting atom is the added Zr. As prepared it has 6 F as neighbours, of which 2 F are terminal. But the starting surface here is a rebuilt form that a search found, 0.06 eV below the prepared one in r²SCAN+rVV10, in which the Zr atom has 6 F as neighbours.", "notation": "Each energy is that of its equation's right side less the left, so it's negative where energy is released. What isn't in square brackets is a gas. tfac is trifluoroacetylacetonate.", "series": [{"series": "On fluorides and fluorinated surfaces, a metal atom takes 1 tfac in exchange for the surface's halide", "what_changes": "the surface", "here": "β-ZrF₄(100) with one added ZrF₄ unit"}, {"series": "On β-ZrF₄(100) with one added ZrF₄ unit, one Zr atom takes 1 of an anionic ligand in exchange for the surface's halide", "what_changes": "the ligand", "here": "tfac"}, {"series": "On β-ZrF₄(100) with one added ZrF₄ unit, one Zr atom takes one tfac after another", "what_changes": "their number", "here": 1}], "method": {"slab": "The slab was cut from the crystal, at r²SCAN+rVV10's lattice, as a stoichiometric and nonpolar one whose ending the learned potential PET-MAD chose. Both its sides were relaxed in r²SCAN+rVV10 before its lowest atoms were held. One formula unit was then put on top, in the lowest place that the potential found, as a model of a rough surface. A search with that potential then led to a lower form of its top, which DFT confirmed and relaxed. For this record DFT relaxed all but the 54 held atoms of the slab's 165 (Zr₃₃F₁₃₂), in a periodic cell of 12.59 by 12.59 Å at 75° (1.54 nm²) that is 35 Å high.", "dft": "Plane-wave PAW DFT in our DFT code, with a cutoff of 570 eV (around which the plane waves fade out), the Γ point alone, Gaussian smearing of 0.02 eV and a dipole correction. Each gas is one molecule in a box, at the same cutoff. Structures were converged on r²SCAN+rVV10's own forces, to 0.03 eV/Å unless a doubt says otherwise, by our optimiser, in which a learned potential only chooses the next point. Each energy is then a single point with a search for lower electronic states, magnetic ones included. The values in HSE06-D3(BJ), rev-vdW-DF2, RPBE and ωB97M-V are such single points on r²SCAN+rVV10's structures, and not those methods' own minima or saddles. RPBE has no dispersion term, so can put a state that dispersion binds, as it does a large adsorbed molecule, far too high.", "search": "Each changed surface was searched with the potential PET-MAD-S 1.6, learned from r²SCAN without spin, with D3(BJ) added, in 144 to 480 relaxations from random starts, short hot dynamics, ligands placed anew and hops of anions. Only forms in which every ligand is whole and bonded to the reacting atom, and no other metal atom has moved by over 1.6 Å, were counted. Those counts include a deeper search, from new starts and with more moves of anions, for the surface without its Zr atom and 4 F. The vacancy was also searched without the limit on moves, which gained 0.1 eV at most. More starts were then made from these states' forms and their relatives' (with other ligands, or more or fewer, on this slab or a like one), and most were first relaxed and ranked with a second learned potential. Such a start led DFT to the given form of [the starting surface]. This record's counts and times leave out that ranking, and the starts that weren't kept. Molecules' shapes and spins were searched with the learned potential OrbMol-v2. DFT relaxed the lowest one or few of each, and its own lowest is given. A lower form may exist.", "crystal": "The bulk crystal is ZrF₄ in the space group C2/c, relaxed in r²SCAN+rVV10, with a 3×3×4 mesh of k-points."}, "known_errors": ["This sort missed our check against the temperatures at which chlorosilanes and TiCl₄ begin to etch fluoride powders, which tests only an order. Over 17 cases, the energy of an atom's whole removal from one flat face in r²SCAN+rVV10 put 28 of 38 like pairs (74%) in the measured order, where the mark was 75% and chance gives 50%. Those cases rest on seven slabs, and no other ligand or sort of surface was tested.", "A search with twice the effort and another seed led DFT to a form of one of the changed surfaces over 0.1 eV lower in 11 of 46 repeated cases (by up to 1.33 eV). Those repeats were made without any deeper search. On halides, slabs with 1.5 to 2.1 times the atoms changed 12 cases' energies by 0.076 eV on average (2.1% of their mean size), and by at most 0.22. VASP, on the same structures and where it found the same total moments, changed 26 cases' energies by 0.035 eV on average (1.3% of their mean size), and by at most 0.18. A finer k-mesh changed 24 cases' energies by 0.007 eV on average (0.2% of their mean size), and by at most 0.08.", "With two or more ligands on the atom, one search alone can miss a far lower form. ", "Molecules and crystals passed our check of the changes between like cases, against measured or tabulated enthalpies, which include the vibrations that these energies lack. r²SCAN+rVV10's mean errors, with their shares of the enthalpies' mean size, were 0.17 eV (5%) for 19 sublimations of halides, 0.10 eV (9%) for 13 gaseous dimers and adducts, 0.31 eV (33%) for 9 gas reactions that each exchange two to four F for Cl (half of it from InF₃ alone) and 0.33 eV (35%) for 4 reactions that form gaseous acetylacetonates. In the first two groups its values mostly lie above the enthalpies. On r²SCAN+rVV10's structures the four shares were 4, 8, 50 and 52% in HSE06-D3(BJ); 11, 10, 39 and 46% in rev-vdW-DF2; 43, 42, 41 and 53% in RPBE; 4, 5, 35 and 24% in ωB97M-V.", "Energies are electronic ones, extrapolated to no smearing, with no zero-point, thermal or entropy terms and no spin–orbit coupling. They hold for this slab and coverage, and the slab's size wasn't varied for this case.", "These are differences between minima. No barrier was calculated, nor any decomposition of the ligands, and each gas is the one written molecule, though some would condense or form larger ones."], "values": [{"quantity": "energy to take up the last ligand from its acid", "definition": "[the starting surface] + Htfac → [the surface with 1 tfac on its Zr atom and 1 F fewer] + HF", "eV": {"r²SCAN+rVV10": -0.66, "HSE06-D3(BJ)": -0.83, "rev-vdW-DF2": -0.67, "RPBE": -0.53, "ωB97M-V": -0.74}, "agreement": "The 4 methods with dispersion agree on the sign, and span 0.17 eV, or 26% of r²SCAN+rVV10's value. RPBE, without dispersion, has the same sign as r²SCAN+rVV10."}, {"quantity": "energy for the atom to leave with its ligands", "definition": "[the surface with 1 tfac on its Zr atom and 1 F fewer] → [the surface without its Zr atom and 4 F] + ZrF₃(tfac)", "eV": {"r²SCAN+rVV10": 2.63, "HSE06-D3(BJ)": 2.24, "rev-vdW-DF2": 1.87, "RPBE": -0.13, "ωB97M-V": 2.66}, "agreement": "The 4 methods with dispersion agree on the sign, and span 0.79 eV, or 30% of r²SCAN+rVV10's value. RPBE, without dispersion, has the opposite sign to r²SCAN+rVV10."}, {"quantity": "energy for the atom to leave as its plain halide", "definition": "[the starting surface] → [the surface without its Zr atom and 4 F] + ZrF₄", "eV": {"r²SCAN+rVV10": 2.1, "HSE06-D3(BJ)": 1.54, "rev-vdW-DF2": 1.21, "RPBE": -0.87, "ωB97M-V": 2.12}, "agreement": "The 4 methods with dispersion agree on the sign, and span 0.91 eV, or 43% of r²SCAN+rVV10's value. RPBE, without dispersion, has the opposite sign to r²SCAN+rVV10."}, {"quantity": "energy of the whole removal from this site", "definition": "[the starting surface] + Htfac → [the surface without its Zr atom and 4 F] + ZrF₃(tfac) + HF", "eV": {"r²SCAN+rVV10": 1.98, "HSE06-D3(BJ)": 1.41, "rev-vdW-DF2": 1.2, "RPBE": -0.66, "ωB97M-V": 1.92}, "agreement": "The 4 methods with dispersion agree on the sign, and span 0.78 eV, or 39% of r²SCAN+rVV10's value. RPBE, without dispersion, has the opposite sign to r²SCAN+rVV10."}, {"quantity": "energy of the whole removal from the bulk crystal", "definition": "[one Zr atom's share of the bulk crystal] + Htfac → ZrF₃(tfac) + HF", "eV": {"r²SCAN+rVV10": 2.47, "HSE06-D3(BJ)": 2.16, "rev-vdW-DF2": 1.88, "RPBE": 0.59, "ωB97M-V": 2.42}, "agreement": "The 4 methods with dispersion agree on the sign, and span 0.59 eV, or 24% of r²SCAN+rVV10's value. RPBE, without dispersion, has the same sign as r²SCAN+rVV10."}], "notes": ["HSE06-D3(BJ), rev-vdW-DF2 and above all RPBE put the prepared surface below the rebuilt one, which shifts their values wherever only one side is rebuilt."], "states": {"about": "All of these are r²SCAN+rVV10's, unless a key names another method. An atom's number is its place in the cell, and a bonded neighbour is any atom within about 1.3 times the sum of the covalent radii. A slab's gap and edges are those of the whole thin slab at its k-points, surface states and underside included, so they aren't the material's own. Where a molecule has no bound empty level, its LUMO is a state of its box. The dipole is the whole cell's, and is positive where its positive end is on top. Numbers differ from state to state. Positions are those of the reacting atom, its ligands and their bonded neighbours, or of the atoms around a vacancy, with the vacuum along +z.", "each": [{"state": "the starting surface", "formula": "Zr₃₃F₁₃₂", "other_starts_relaxed_by_dft_lie_higher_by_eV": [0.06], "bonded_neighbours_Å": {"Zr161": "F164 1.88, F146 2.00, F165 2.04, F162 2.07, F141 2.07, F163 2.08"}, "bonds_that_tie_it_to_the_surface_Å": {"Zr161": [2.0, 2.04, 2.07, 2.07, 2.08]}, "bader_charges_e": {"Zr161": 2.88}, "gap_eV": {"r²SCAN+rVV10": 5.35, "HSE06-D3(BJ)": 6.89}, "band_edges_from_the_vacuum_eV": {"r²SCAN+rVV10": {"highest_filled": -10.2, "lowest_empty": -4.84}, "HSE06-D3(BJ)": {"highest_filled": -11.37, "lowest_empty": -4.48}}, "dipole_e_Å": 0.36, "positions_Å": "F141 9.02 8.54 17.37; F146 10.94 7.50 18.76; Zr161 9.47 8.69 19.39; F162 7.69 9.72 19.18; F163 10.50 10.39 18.79; F164 9.75 8.88 21.24; F165 8.31 7.00 19.41"}, {"state": "the surface with 1 tfac on its Zr atom and 1 F fewer", "formula": "Zr₃₃C₅H₄O₂F₁₃₄", "other_starts_relaxed_by_dft_lie_higher_by_eV": [0.15, 0.23, 0.45], "bonded_neighbours_Å": {"Zr161": "F162 1.89, F146 2.11, F164 2.15, F141 2.20, F163 2.25, O165 2.09, O174 2.09"}, "bonds_that_tie_it_to_the_surface_Å": {"Zr161": [2.11, 2.15, 2.2, 2.25]}, "ligands'_bonds_to_metal_atoms_Å": ["tfac: O165–Zr161 2.09, O174–Zr161 2.09"], "rise_from_its_starting_place_Å": 0.5, "bader_charges_e": {"Zr161": 2.84, "O165": -1.21, "O174": -1.22, "sum over the ligands": -0.57}, "gap_eV": {"r²SCAN+rVV10": 2.79, "HSE06-D3(BJ)": 3.65}, "band_edges_from_the_vacuum_eV": {"r²SCAN+rVV10": {"highest_filled": -7.47, "lowest_empty": -4.68}, "HSE06-D3(BJ)": {"highest_filled": -7.99, "lowest_empty": -4.34}}, "dipole_e_Å": 0.5, "positions_Å": "F141 8.06 9.60 18.62; F146 10.69 7.65 18.39; Zr161 9.61 8.68 19.88; F162 8.73 9.66 21.23; F163 10.55 10.42 18.81; F164 8.24 7.17 19.19; O165 9.81 7.00 21.11; C166 10.81 6.45 21.68; C167 10.45 5.10 22.32; F168 9.80 5.32 23.47; F169 11.54 4.37 22.60; F170 9.65 4.39 21.53; C171 12.07 6.98 21.82; C172 12.34 8.29 21.40; C173 13.65 8.92 21.69; O174 11.48 9.00 20.78; H175 12.83 6.41 22.33; H176 14.30 8.72 20.84; H177 14.12 8.50 22.58; H178 13.55 10.00 21.77"}, {"state": "Htfac", "formula": "C₅H₅O₂F₃", "bonded_neighbours_Å": {"H1": "O11 1.02"}, "bader_charges_e": {"H1": 0.65, "O11": -1.19}}, {"state": "HF", "formula": "HF", "bonded_neighbours_Å": {"H1": "F2 0.92"}, "bader_charges_e": {"H1": 0.72, "F2": -0.72}}, {"state": "the surface without its Zr atom and 4 F", "formula": "Zr₃₂F₁₂₈", "other_starts_relaxed_by_dft_lie_higher_by_eV": [0.28], "bonded_neighbours_Å": {"F141": "Zr21 1.88", "F160": "Zr23 1.87", "Zr21": "F141 1.88, F142 1.91, F114 2.12, F111 2.14, F127 2.17, F110 2.21, F128 2.25", "Zr30": "F147 1.87, F128 2.02, F117 2.04, F134 2.04, F139 2.05, F109 2.12", "Zr26": "F148 1.87, F118 2.07, F122 2.08, F120 2.08, F125 2.10, F126 2.15, F121 2.20", "Zr22": "8 F at 2.07 to 2.14"}, "gap_eV": {"r²SCAN+rVV10": 5.56, "HSE06-D3(BJ)": 7.06}, "dipole_e_Å": 0.02, "positions_Å": "Zr21 5.99 9.62 17.95; Zr22 8.85 8.41 15.14; Zr26 12.36 7.21 17.04; Zr30 7.30 5.73 17.91; F141 6.92 10.15 19.50; F160 11.33 11.30 18.92"}, {"state": "ZrF₃(tfac)", "formula": "ZrC₅H₄O₂F₆", "other_starts_relaxed_by_dft_lie_higher_by_eV": [0.01], "bonded_neighbours_Å": {"Zr1": "F4 1.90, F2 1.90, F3 1.91, O5 2.12, O14 2.17"}, "bader_charges_e": {"Zr1": 2.76, "F2": -0.69, "F3": -0.7, "F4": -0.69, "O5": -1.23, "O14": -1.25}, "homo_lumo_gap_eV": {"r²SCAN+rVV10": 3.74, "HSE06-D3(BJ)": 4.58}, "positions_Å": "Zr1 10.60 7.42 9.93; F2 12.07 6.48 9.18; F3 9.49 5.96 10.47; F4 10.97 8.23 11.62; O5 8.94 8.03 8.75; C6 8.71 8.99 7.95; C7 7.30 8.94 7.36; F8 7.13 7.79 6.69; F9 6.39 8.99 8.33; F10 7.06 9.95 6.51; C11 9.56 10.02 7.60; C12 10.87 10.09 8.14; C13 11.78 11.20 7.76; O14 11.31 9.23 8.95; H15 9.23 10.77 6.91; H16 12.74 10.79 7.43; H17 12.00 11.79 8.66; H18 11.37 11.85 7.00"}, {"state": "ZrF₄", "formula": "ZrF₄", "bonded_neighbours_Å": {"Zr1": "F5 1.90, F3 1.90, F2 1.90, F4 1.90"}, "bader_charges_e": {"Zr1": 2.75, "F5": -0.69}}]}, "run_times": ["r²SCAN+rVV10 relaxation in our DFT code, with the learned potential PET-MAD choosing the steps, 10 runs (160 to 178 atoms): 61 to 434 s each on 16 vCPUs (AMD EPYC, AMD EPYC 9755, Intel Xeon).", "r²SCAN+rVV10 single point in our DFT code, with a search for lower electronic states, 10 runs (160 to 178 atoms): 142 to 616 s each on 16 vCPUs (AMD EPYC, AMD EPYC 9755, Intel Xeon, Intel Xeon 6975P-C).", "search for low forms with the learned potential PET-MAD and D3(BJ), 5 runs (160 to 178 atoms): 2,609 to 4,687 s each on 16 vCPUs (AMD EPYC, Intel Xeon).", "search for low forms with the learned potential PET-MAD and D3(BJ) (165 atoms): 3,458 s on 32 vCPUs (AMD EPYC).", "rev-vdW-DF2 single point in our DFT code, with a search for lower electronic states, 4 runs (160 to 178 atoms): 96 to 187 s each on 16 vCPUs (AMD EPYC, AMD EPYC 9755, Intel Xeon).", "RPBE single point in our DFT code, with a search for lower electronic states, 4 runs (160 to 178 atoms): 77 to 146 s each on 16 vCPUs (AMD EPYC, AMD EPYC 9755, Intel Xeon 6975P-C).", "HSE06-D3(BJ) single point in our DFT code, with a search for lower electronic states, 2 runs (165 to 178 atoms): 23 to 38 s each on one H100.", "ωB97M-V single point in our DFT code, with a search for lower electronic states, 2 runs (165 to 178 atoms): 79 to 81 s each on one H100.", "search for a molecule's low forms with the learned potential OrbMol-v2, 4 runs (2 to 18 atoms): 13 to 135 s each on 8 vCPUs (AMD EPYC, Intel Xeon).", "r²SCAN+rVV10 relaxation of a molecule in our DFT code, with the learned potential OrbMol-v2 choosing the steps, 5 runs (2 to 18 atoms): 12 to 62 s each on 16 vCPUs (AMD EPYC).", "r²SCAN+rVV10 single point of a molecule in our DFT code, with a search for lower electronic states, 3 runs (15 to 18 atoms): 43 to 126 s each on 16 vCPUs (AMD EPYC, AMD EPYC 9755, Intel Xeon).", "rev-vdW-DF2 single point of a molecule in our DFT code, with a search for lower electronic states, 2 runs (15 to 18 atoms): 20 to 31 s each on 16 vCPUs (AMD EPYC).", "RPBE single point of a molecule in our DFT code, with a search for lower electronic states, 2 runs (15 to 18 atoms): 10 to 27 s each on 16 vCPUs (AMD EPYC, Intel Xeon 6975P-C).", "HSE06-D3(BJ) single point of a molecule in our DFT code, with a search for lower electronic states, 2 runs (5 to 15 atoms): 12 to 19 s each on one H200.", "ωB97M-V single point of a molecule in our DFT code, with a search for lower electronic states, 2 runs (5 to 15 atoms): 14 to 22 s each on one H200.", "r²SCAN+rVV10 single point of a molecule in our DFT code, with a search for lower electronic states, 2 runs (2 to 5 atoms): 32 to 44 s each on 8 vCPUs (AMD EPYC).", "rev-vdW-DF2 single point of a molecule in our DFT code, with a search for lower electronic states, 2 runs (2 to 5 atoms): 18 to 20 s each on 8 vCPUs (AMD EPYC).", "RPBE single point of a molecule in our DFT code, with a search for lower electronic states, 2 runs (2 to 5 atoms): 9 to 12 s each on 8 vCPUs (AMD EPYC).", "HSE06-D3(BJ) single point of a molecule in our DFT code, with a search for lower electronic states (2 atoms): 19 s on 8 vCPUs (AMD EPYC).", "ωB97M-V single point of a molecule in our DFT code, with a search for lower electronic states (2 atoms): 66 s on 8 vCPUs (AMD EPYC).", "HSE06-D3(BJ) single point in our DFT code, with a search for lower electronic states, 2 runs (160 atoms): 21 to 22 s each on one H200.", "ωB97M-V single point in our DFT code, with a search for lower electronic states, 2 runs (160 atoms): 59 to 61 s each on one H200.", "HSE06-D3(BJ) single point of a molecule in our DFT code, with a search for lower electronic states (18 atoms): 11 s on one H100.", "ωB97M-V single point of a molecule in our DFT code, with a search for lower electronic states (18 atoms): 22 s on one H100.", "r²SCAN+rVV10 single point of the bulk crystal in our DFT code, with a search for lower electronic states (30 atoms): 18 s on 16 vCPUs (AMD EPYC).", "rev-vdW-DF2 single point of the bulk crystal in our DFT code, with a search for lower electronic states (30 atoms): 11 s on 16 vCPUs (AMD EPYC).", "RPBE single point of the bulk crystal in our DFT code, with a search for lower electronic states (30 atoms): 10 s on 16 vCPUs (AMD EPYC).", "HSE06-D3(BJ) single point of the bulk crystal in our DFT code, with a search for lower electronic states (30 atoms): 23 s on one H200.", "ωB97M-V single point of the bulk crystal in our DFT code, with a search for lower electronic states (30 atoms): 36 s on one H200."]}